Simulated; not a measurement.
{"formula": "Ba3CaRu2O9", "space_group": "P6_3/mmc", "property": "surface energy and band edges", "of": {"face": "(1 0 -1 4)", "termination": "O (out of 4 O), with 3 O (out of 4 O) at 0.13 Å and BaRuO at 0.67 Å beneath it as cut"}, "method": {"name": "r²SCAN on a slab, with HSE06 for the band edges that are marked so", "program": "dft"}, "notes": ["The cut isn't flat, but goes round some atoms.", "The cut breaks 24.3 Ba–O (2.93 to 3.13 Å), 4.0 Ca–O (2.24 Å) and 4.0 Ru–O (2.04 Å) bonds per nm², for the two new faces together.", "The slab is bare and stoichiometric. A learned potential (PET-OMat) chose its cut and starting positions, from which r²SCAN relaxed it, with its middle held.", "The remaining notes are on the crystal's structure and ground state.", "r²SCAN can choose the wrong magnetic order, or give one to a crystal that really has none."], "caution": "Some of these results are doubtful; see the notes after them.", "structure": {"cell": {"a": 5.906, "c": 14.592}, "sites": [["Ba", "2b", 0, 0, 0.25], ["Ba", "4f", "1/3", "2/3", 0.0954], ["Ca", "2a", 0, 0, 0], ["Ru", "4f", "1/3", "2/3", 0.6585], ["O", "6h", 0.5155, 0.031, 0.25], ["O", "12k", 0.1779, 0.3558, 0.5896]], "relaxed_in": "r²SCAN", "starting_structure": "a measured one from the Crystallography Open Database", "slab": {"atoms": 180, "thickness_A": 17.8, "surface_cell": {"a": 5.91, "b": 25.13, "gamma": 90.0}}}, "values": {"surface_energy_J_per_m2": null, "ionisation_energy_eV": null, "electron_affinity_eV": null}, "ground_state": {"method": "r²SCAN", "program": "dft", "energy_above_hull_meV_per_atom": 0, "magnetic_order": "antiferromagnetic"}, "notes_on_the_results": {"notes": ["The slab, or the cell that it's set against, may not have kept the crystal's state of spins and orbitals, since the slab has under a quarter of that cell's gap. So its figures are unreliable, and none is given as a value.", "The remaining notes are on the crystal's structure and ground state.", "Without a U, the gap in r²SCAN of a compound with moments on an open d shell can be several times too narrow.", "The ground state leaves out spin–orbit coupling, which is strong on Ru, and can change or remove the moments, and with them the order and any gap."], "on_the_method": {"known_error": "None applies, since it gives no value."}}, "run_times": {"this_property": ["The learned potential PET-OMat, first guess at the structure, which DFT may not use (30 atoms): 12 s on 4 vCPUs (AMD EPYC).", "The learned potential PET-OMat, screening and relaxations of candidate slabs, 5 runs: from 63 s (at most 96 atoms, 1 face) to 17 min (at most 200 atoms, 9 faces) on 16 vCPUs, summing to 26 min.", "r²SCAN relaxation in a fixed cell, 8 runs (spin-polarised, cell with vacuum): from 90 s (60 atoms, 6 k-points, 6 steps) to 11 min (120 atoms, 3 k-points, 10 steps) on 16 vCPUs (Intel Xeon), summing to 42 min.", "r²SCAN relaxation in a fixed cell, 2 runs (14 k-points, spin-polarised, cell with vacuum): 14 min (120 atoms, 7 steps) and 22 min (180 atoms, 6 steps) on 32 vCPUs (Intel Xeon).", "r²SCAN single point, 4 runs (spin-polarised, cell with vacuum): from 17 min (120 atoms, 30 k-points) to 44 min (180 atoms, 30 k-points) on 32 vCPUs (Intel Xeon), summing to 2.1 h.", "r²SCAN single point, 20 runs (spin-polarised): from 42 s (60 atoms, 3 k-points, cell with vacuum) to 20 min (150 atoms, 8 k-points, cell with vacuum) on 16 vCPUs (Intel Xeon), summing to 1.7 h.", "r²SCAN single point, 3 runs (30 atoms, spin-polarised): from 75 s (32 k-points) to 3.9 min (40 k-points) on 4 vCPUs (Intel Xeon), summing to 8.1 min.", "HSE06 single point, 4 runs (spin-polarised): from 1.9 min (30 atoms, 32 k-points) to 14 min (60 atoms, 6 k-points, cell with vacuum) on 16 vCPUs (Intel Xeon), summing to 29 min.", "HSE06 single point (120 atoms, 4 k-points, spin-polarised, cell with vacuum): 8.3 min on 32 vCPUs (AMD EPYC).", "r²SCAN single point with band energies (30 atoms, 32 k-points, bands at 1 k-point, spin-polarised): 73 s on 4 vCPUs (Intel Xeon).", "r²SCAN single point with band energies, 3 runs (bands at 18 k-points, spin-polarised, cell with vacuum): from 6.4 min (90 atoms, 8 k-points) to 13 min (120 atoms, 15 k-points) on 16 vCPUs (Intel Xeon), summing to 28 min.", "Together these used 152 vCPU-hours.", "These runs were for 8 cuts of its faces together."]}}